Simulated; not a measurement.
{"formula": "Sc2InSe4", "space_group": "Cmcm", "property": "phonon spectrum", "method": {"name": "harmonic phonons by finite displacements in r²SCAN", "program": "The DFT code for the forces and phonopy 4.13 for the interpolation, with our own scripts for the force constants and sums", "known_error": "In our tests on crystals that r²SCAN makes metals without moments, the entropy at 298 K was typically 2% from the measured one and at worst 13% too low (13 crystals), the highest optical frequency at Γ, without any longitudinal shift, typically 4% and at worst 14% (14), and the zone's boundary wasn't tested."}, "notes": ["The force constants are from frozen waves at 6 distinct wavevectors, on a superlattice that is at least 7 Å across. The softest waves were calculated again with more k-points.", "The electrons are smeared by 0.15 eV, which weakens any anomaly that comes from the Fermi surface.", "The sums over the modes are given whether or not the crystal survives to each temperature, and leave out anharmonicity, thermal expansion and the electrons' part.", "The k-points can move a metal's low modes far: in our tests a denser mesh raised one by half in one metal, and made a large imaginary one real in another.", "An instability that the Fermi surface causes between the calculated wavevectors could be missed, as could a weak one to a uniform strain.", "The Debye temperature is that of a Debye spectrum with the same mean frequency, and can lie far from the usual one, which rests on the sound waves.", "Wavevectors q are in the reciprocal axes of the conventional cell. After ≡ comes the shortest equivalent one."], "caution": "Some of these results are doubtful; see the notes after them.", "values": {"has_imaginary_modes": null, "highest_frequency_cm-1": 284, "optical_frequencies_at_gamma_cm-1": [12, 33, 36, 47, 53, 58, 59, 65, 78, 89, 100, 102, 104, 115, 117, 130, 130, 134, 140, 141, 141, 148, 153, 160, 160, 171, 172, 178, 184, 185, 188, 202, 208, 213, 218, 226, 233, 261, 270], "frequencies_at_zone_boundary_cm-1": {"q = (1, 0, 0) ≡ (0, 1, 0)": [11, 36, 37, 42, 44, 47, 52, 61, 67, 73, 73, 79, 81, 90, 91, 96, 115, 116, 119, 130, 130, 133, 135, 135, 135, 144, 152, 161, 171, 178, 178, 183, 185, 185, 200, 203, 210, 236, 239, 243, 282, 284], "q = (0, 0, 1/2)": [19, 19, 25, 25, 44, 44, 47, 47, 50, 50, 70, 70, 93, 93, 103, 103, 115, 115, 130, 130, 141, 141, 141, 141, 144, 144, 163, 163, 172, 172, 183, 183, 185, 185, 208, 208, 216, 216, 229, 229, 266, 266], "q = (1/2, 1/2, 0)": [20, 33, 43, 48, 65, 70, 73, 78, 85, 87, 90, 94, 97, 108, 110, 124, 134, 135, 137, 138, 138, 140, 148, 153, 153, 156, 159, 160, 179, 187, 190, 195, 197, 198, 200, 205, 212, 217, 231, 235, 264, 273], "q = (1, 0, 1/2) ≡ (0, 1, 1/2)": [24, 24, 37, 37, 45, 45, 58, 58, 73, 73, 80, 80, 86, 86, 89, 89, 113, 113, 129, 129, 130, 130, 135, 135, 138, 138, 152, 152, 178, 178, 181, 181, 185, 185, 201, 201, 224, 224, 241, 241, 283, 283], "q = (1/2, 1/2, 1/2)": [28, 28, 45, 45, 67, 67, 77, 77, 86, 86, 91, 91, 100, 100, 121, 121, 129, 129, 136, 136, 140, 140, 151, 151, 157, 157, 159, 159, 183, 183, 194, 194, 198, 198, 202, 202, 215, 215, 233, 233, 269, 269]}, "dispersion_cm-1": {"(ζ, 0, 0)": {"ζ = 0": [0, 0, 0, 12, 33, 36, 47, 53, 58, 59, 65, 78, 89, 100, 102, 104, 115, 117, 130, 130, 134, 140, 141, 141, 148, 153, 160, 160, 171, 172, 178, 184, 185, 188, 202, 208, 213, 218, 226, 233, 261, 270], "ζ = 1/2*": [20, 33, 42, 47, 66, 70, 74, 79, 84, 87, 90, 94, 99, 105, 113, 114, 128, 136, 136, 141, 144, 144, 149, 151, 152, 157, 159, 160, 177, 187, 192, 195, 198, 199, 201, 205, 206, 216, 228, 245, 265, 269], "ζ = 1": [11, 36, 37, 42, 44, 47, 52, 61, 67, 73, 73, 79, 81, 90, 91, 96, 115, 116, 119, 130, 130, 133, 135, 135, 135, 144, 152, 161, 171, 178, 178, 183, 185, 185, 200, 203, 210, 236, 239, 243, 282, 284]}, "(0, ζ, 0)": {"ζ = 0": [0, 0, 0, 12, 33, 36, 47, 53, 58, 59, 65, 78, 89, 100, 102, 104, 115, 117, 130, 130, 134, 140, 141, 141, 148, 153, 160, 160, 171, 172, 178, 184, 185, 188, 202, 208, 213, 218, 226, 233, 261, 270], "ζ = 1/2*": [27, 28, 30, 37, 42, 48, 49, 53, 53, 64, 73, 77, 82, 97, 97, 102, 109, 114, 129, 130, 130, 137, 137, 137, 142, 148, 156, 160, 175, 175, 176, 185, 185, 186, 201, 207, 211, 219, 236, 241, 274, 275], "ζ = 1": [11, 36, 37, 42, 44, 47, 52, 61, 67, 73, 73, 79, 81, 90, 91, 96, 115, 116, 119, 130, 130, 133, 135, 135, 135, 144, 152, 161, 171, 178, 178, 183, 185, 185, 200, 203, 210, 236, 239, 243, 282, 284]}, "(0, 0, ζ)": {"ζ = 0": [0, 0, 0, 12, 33, 36, 47, 53, 58, 59, 65, 78, 89, 100, 102, 104, 115, 117, 130, 130, 134, 140, 141, 141, 148, 153, 160, 160, 171, 172, 178, 184, 185, 188, 202, 208, 213, 218, 226, 233, 261, 270], "ζ = 1/4*": [10, 14, 21, 27, 27, 40, 46, 49, 53, 61, 68, 74, 90, 98, 103, 103, 114, 116, 130, 130, 135, 141, 141, 141, 146, 149, 161, 162, 172, 172, 179, 185, 185, 187, 204, 208, 214, 217, 226, 232, 262, 269], "ζ = 1/2": [19, 19, 25, 25, 44, 44, 47, 47, 50, 50, 70, 70, 93, 93, 103, 103, 115, 115, 130, 130, 141, 141, 141, 141, 144, 144, 163, 163, 172, 172, 183, 183, 185, 185, 208, 208, 216, 216, 229, 229, 266, 266]}}, "density_of_states": {"bin_width_cm-1": 20, "percent_of_modes": [0, 6, 8, 8, 10, 8, 13, 12, 6, 7, 11, 6, 3, 2, 0]}, "mean_frequency_cm-1": 138, "mean_frequency_by_element_cm-1": {"Sc": 188, "In": 71, "Se": 129}, "debye_temperature_of_the_mean_frequency_K": 264, "widest_gap_cm-1": 0, "zero_point_energy_meV_per_atom": 25.6, "vibrational_free_energy_meV_per_atom": {"50 K": 25, "100 K": 19, "200 K": -5, "298 K": -41, "600 K": -193, "1000 K": -455}, "vibrational_entropy_J_per_K_mol_atoms": {"50 K": 6.0, "100 K": 15.6, "200 K": 29.9, "298 K": 39.2, "600 K": 56.3, "1000 K": 68.9}, "isochoric_heat_capacity_J_per_K_mol_atoms": {"50 K": 9.6, "100 K": 17.8, "200 K": 22.7, "298 K": 23.9, "600 K": 24.7, "1000 K": 24.8}, "isochoric_specific_heat_at_298_K_J_per_g_K": 0.321, "mean_on_site_force_constant_N_per_m": {"Sc": 103, "In": 48, "Se": 89}, "rms_displacement_along_one_axis_at_298_K_Å": null, "rms_displacement_along_one_axis_at_0_K_Å": null, "rms_displacement_by_axis_at_298_K_Å": null}, "structure": {"cell": {"a": 3.829, "b": 12.826, "c": 13.564}, "sites": [["Sc", "8f", 0, 0.3645, 0.0648], ["In", "4c", 0, 0.1046, 0.25], ["Se", "4a", 0, 0, 0], ["Se", "4c", 0, 0.4477, 0.25], ["Se", "8f", 0, 0.272, 0.6141]], "relaxed_in": "r²SCAN", "starting_structure": "a calculated one from the Alexandria database"}, "ground_state": {"method": "r²SCAN", "program": "dft", "energy_above_hull_meV_per_atom": 111, "magnetic_order": "none"}, "notes_on_the_results": {"notes": ["No mode is imaginary at the wavevectors that were calculated. Between them the interpolation dips to 6i cm⁻¹ in a few modes, which is probably its own error.", "The zone's boundary is listed only where a wave doubles the cell. The softest mode there has 56% of its kinetic energy on In and 39% on Se, and moves the atoms mostly along c.", "The spectrum has no gap wider than 6 cm⁻¹.", "The displacements are unsettled and may be far off, and the sums at 50 to 200 K are less sure than the rest, since they rest on the longest waves, which the interpolation makes too soft.", "A mode at Γ or on the zone's boundary is too soft, beside the calculation's noise, to be sure of its frequency or that it's real.", "The dispersion's lines are in the reciprocal axes of the conventional cell, and run from Γ up to the wave that doubles the primitive cell. A point with * is interpolated, which is least sure for the lowest branches, and can make a real mode imaginary. On a superlattice under 10 Å across, a low mode with * can be off by half or more, as one was in our test of HfVGe. Here the interpolation may well make the lowest modes too soft."]}, "run_times": {"this_property": ["r²SCAN single point, 99 runs: from 19 s (14 atoms, 320 k-points) to 3.1 min (28 atoms, 160 k-points) on 16 vCPUs, summing to 2.1 h.", "phonopy, phonon spectrum and thermal properties from given force constants (14 atoms): 2 s on 4 vCPUs (AMD EPYC).", "phonopy, phonon density of states from given force constants (14 atoms): 1 s on 4 vCPUs (AMD EPYC).", "phonopy, phonon dispersion from given force constants (14 atoms): 2 s on 4 vCPUs (AMD EPYC).", "Together these used 33 vCPU-hours."]}}